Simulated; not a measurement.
{"formula": "La3Ir2Zn", "space_group": "Pnma", "property": "Bader charges", "method": {"name": "r²SCAN, with Bader's analysis of the density", "program": "our DFT code", "known_error": "In our tests on over 100 crystals, our DFT code's and VASP's mean charges of an element differed by 0.01 e in the median, and by about 0.3 e at most, in perchlorates, where our DFT code's match a calculation with all the electrons."}, "notes": ["Sites are numbered by element in the order of the structure's list, and are given only where an element's atoms differ by 0.05 e or more.", "A Bader charge is not an oxidation state: in a salt it's usually smaller, and in an alloy it also counts how the atoms share the space.", "Our own script averages the atoms' charges, and gives any maximum of the density on a bond between two like atoms of a non-metal or metalloid to those atoms.", "Electrons between the atoms, as in an electride, count as an atom's unless the density has a maximum there.", "The values leave out spin–orbit coupling."], "structure": {"cell": {"a": 12.323, "b": 4.122, "c": 12.014}, "sites": [["La", "4c", 0.0654, 0.25, 0.1265], ["La", "4c", 0.1923, 0.25, 0.8284], ["La", "4c", 0.3798, 0.25, 0.0775], ["Ir", "4c", 0.3198, 0.25, 0.488], ["Ir", "4c", 0.481, 0.25, 0.8177], ["Zn", "4c", 0.1295, 0.25, 0.3799]], "relaxed_in": "r²SCAN", "starting_structure": "a calculated one from the Alexandria database"}, "values": {"mean_charges_e": {"La": 1.3, "Ir": -1.85, "Zn": -0.21}, "charges_of_unlike_sites_e": {"La1": 1.35, "La2": 1.22, "La3": 1.34, "Ir1": -1.92, "Ir2": -1.79}, "mean_basin_volumes_Å3": {"La": 24.1, "Ir": 31.5, "Zn": 17.5}}, "ground_state": {"method": "r²SCAN", "program": "our DFT code", "energy_above_hull_meV_per_atom": 24, "magnetic_order": "none"}, "run_times": {"this_property": ["Our DFT code, r²SCAN single point with Bader charges (24 atoms, 144 k-points): 30 s on 16 vCPUs (AMD EPYC)."]}}